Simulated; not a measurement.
{"property": "adsorption energy beyond DFT", "adsorbate": "Cl", "adsorbate_name": "chlorine atom", "adsorbate_formula": "Cl", "surface": "Ru(0001), with a full layer of H in fcc hollows", "series": ["Adsorption of single atoms on Ru(0001), with a full layer of H in fcc hollows, changing the element", "Adsorption of Cl on Ru(0001), changing how the surface is ended"], "definition": "The energy of the slab with one adsorbate, less those of the relaxed clean slab and the free adsorbate, so that a negative one means binding. It has no zero-point, thermal or spin–orbit term.", "slab": "The slab was cut from the bulk crystal, with 4 atomic layers. The lowest 2 are held at the bulk's places. Its cell has 64 Ru and 16 H, and one adsorbate on one side, which is 0.99 per nm².", "structures": "A value beyond DFT is from single points on r²SCAN+rVV10's lattice and structures, and not at its own minimum. The structure with the adsorbate is the lowest found in which it stays whole, from poses that learned potentials proposed. It is bonded to 3 Ru of the surface, in a hollow with an atom of the next layer beneath it. Within the slab 3 Ru–H bonds formed.", "methods": {"RPA": "Exact exchange and the RPA's correlation on PBEsol's orbitals, with PAW, cutoffs of 570 eV for the orbitals and 200 eV for the response, and the DFT code's own corrections for that cutoff and for the mesh. It takes the whole slab, without spin, in a cell 22 Å high, with a shifted 2×2 mesh, and the free adsorbate in a box, spin-polarised, with 1 unpaired electron. The slab has Fermi–Dirac smearing of 0.1 eV.", "the functionals": "Plane-wave PAW DFT, with a dipole correction and Gaussian smearing of 0.2 eV, extrapolated to none. r²SCAN+rVV10 relaxed the slabs at a cutoff of 570 eV with a shifted 2×2 mesh, and their energies are single points with a shifted 3×3 mesh. rev-vdW-DF2, vdW-DF2 and RPBE each relaxed the lowest structure and its references again, with no search of its own (so a looser form may be lower in it) and with the slab scaled to its own lattice, at 510 eV (570 for vdW-DF2). The free adsorbate is in a box, at Γ with 0.01 eV of smearing. The DFT code's cutoffs are the middle of a smooth edge, and its single points have its search for lower electronic states. The slab's runs have no spin, and that with the adsorbate was tested for a magnetic state."}, "known_errors": {"beyond DFT": "This sort of face and adsorbate is unchecked against measurements. Against 14 measured energies of H, O, I, CH₃, CO and NO on late transition metals, RPA erred by 0.12 eV (6%) on average, which met our marks; r²SCAN+rVV10 erred by 0.54 eV (27%) in the same cases. In tests of convergence alone, a finer mesh or a higher response cutoff moved the RPA by 0.01 eV (1%) on average.", "the functionals": "This sort of face wasn't checked against measurements. On others r²SCAN+rVV10 mostly bound small adsorbates too strongly, with mean errors of 23% for atoms, radicals and CO on bare metals, 31% for other molecules there and 41% on bare conducting compounds. Against the RPA on its own structures, on Cu, Ru, Mo and TiN, r²SCAN+rVV10 bound molecules more strongly by 0.42 eV on average (44%, in 38 cases), and atoms and radicals by 0.45 eV (12%, in 17). rev-vdW-DF2 did so by 21% and 13%. In 70 random cases, two searches that were at least as thorough as this one differed by over 0.05 eV in five (by up to 1.2 eV, or about 50%), and in a sixth only one of them found a minimum with the molecule whole. So a lower structure is missed in a few per cent or more. In 25 cases, 1.3 to 2 times the area moved the energy by 0.02 eV on average (1%), and 0.19 at most. On ten metallic faces two more held layers moved CO's and O's energies by 0.06 eV on average (2%), and by 0.13 at most."}, "adsorption_energy_eV": {"RPA": -1.92, "r²SCAN+rVV10": -2.47, "rev-vdW-DF2": -2.4, "vdW-DF2": -1.82, "RPBE": -1.87}, "agreement": "All the methods agree on the sign.", "structure": {"about": "In Å, from the slab's nearest atom, with z along the outward normal.", "cell_ang": [[10.788, 0.0, 0.0], [-5.394, 9.343, 0.0], [0.0, 0.0, 24.0]], "adsorbate": ["Cl 0.01 1.58 1.95"], "nearest_atoms_of_the_slab": ["Ru 0.00 0.00 0.00", "Ru 1.37 2.37 0.00", "Ru -1.37 2.37 0.00", "H 2.75 1.57 0.97", "H 1.38 -0.80 0.97", "H -1.39 -0.80 0.97", "H 1.37 3.97 0.97", "H -2.75 1.57 0.97", "H -1.37 3.97 0.97", "H -0.01 1.58 -1.02", "Ru 2.73 0.01 -0.06", "Ru -2.73 0.00 -0.06", "Ru 0.00 4.73 -0.06"]}, "run_times": ["the RPA on PBEsol's orbitals, in the DFT code, 2 runs (80 to 81 atoms): 154 to 155 s each on one H200.", "the RPA on PBEsol's orbitals, for the free adsorbate, in the DFT code (1 atoms): 16 s on one H200."]}